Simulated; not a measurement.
{"formula": "CsMgSbTe3", "space_group": "P2_1/m", "property": "electric field gradients and quadrupole couplings", "method": {"name": "r²SCAN+rVV10", "program": "dft", "known_error": "In our tests on 74 crystals, 83 quadrupole couplings of various elements lay typically 10% from the measured ones, and within 25% four times in five, though small ones can be far off."}, "notes": ["The gradients are for atoms at rest. Vzz is the tensor's principal value of largest size. A coupling is the size of eQVzz/h, for the isotope's tabulated quadrupole moment Q (Stone, IAEA, INDC(NDS)-0833, 2021). A site's number counts its element's sites in the structure's order.", "Spin–orbit coupling is left out, which can move the gradients at and beside Sb and Te. In our tests it moved some heavy elements' by next to nothing, and Bi's in Bi₂Se₃ by over half.", "The remaining notes are on the crystal's structure and ground state.", "The gap in r²SCAN+rVV10 is typically 20 to 30% too narrow, by our tests.", "With spin–orbit coupling a gap in r²SCAN+rVV10 is usually too narrow, so it needn't be nearer the real one than the gap without."], "caution": "Some of these results are doubtful; see the notes after them.", "values": {"sites": {"Cs": {"Vzz_1e21_V_per_m2": -4.03, "asymmetry": 0.57, "isotope": "133Cs", "quadrupole_coupling_size_MHz": 0.334, "highest_NQR_line_MHz": 0.069}, "Mg": {"Vzz_1e21_V_per_m2": 0.37, "asymmetry": 0.93, "isotope": "25Mg", "quadrupole_coupling_size_MHz": 1.8, "highest_NQR_line_MHz": 0.483}, "Sb": {"Vzz_1e21_V_per_m2": -7.39, "asymmetry": 0.11, "Vzz_axis": "towards a neighbouring Te", "isotope": "121Sb", "quadrupole_coupling_size_MHz": 97.0, "highest_NQR_line_MHz": 29.0}, "Te1": {"Vzz_1e21_V_per_m2": -18.5, "asymmetry": 0.59}, "Te2": {"Vzz_1e21_V_per_m2": 24.0, "asymmetry": 0.19}, "Te3": {"Vzz_1e21_V_per_m2": 3.61, "asymmetry": 0.33}}}, "structure": {"cell": {"a": 10.095, "b": 4.515, "c": 10.939, "beta": 110.26}, "sites": [["Cs", "2e", 0.2166, 0.25, 0.2525], ["Mg", "2e", 0.0871, 0.25, 0.6156], ["Sb", "2e", 0.67, 0.25, 0.1206], ["Te", "2e", 0.1216, 0.25, 0.8801], ["Te", "2e", 0.529, 0.25, 0.8453], ["Te", "2e", 0.7952, 0.25, 0.4597]], "relaxed_in": "r²SCAN+rVV10", "starting_structure": "a calculated one from the Alexandria database"}, "ground_state": {"method": "r²SCAN+rVV10", "program": "dft", "energy_above_hull_meV_per_atom": 18, "magnetic_order": "none"}, "notes_on_the_results": {"notes": ["By Löwdin's projections, Sb's p orbital along the axis of Vzz holds 0.91 electrons, and the two across it 0.88 each on average. These counts move charge from anions to cations, so they compare only between sites with like neighbours, and to about 0.03 electron. In our tests an imbalance of under 0.2 electron followed the gradient poorly.", "Where the asymmetry is near 1, Vzz's sign and axis say little."]}, "run_times": {"this_property": ["r²SCAN+rVV10 single point with electric field gradients (12 atoms, 80 k-points): 47 s on 16 vCPUs (Intel Xeon).", "r²SCAN+rVV10 single point (12 atoms, 80 k-points): 27 s on 16 vCPUs (Intel Xeon).", "Together these used 20 vCPU-minutes."]}}